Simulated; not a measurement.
{"formula": "C11H11N9O3", "space_group": "P-1", "property": "relaxed structure and formation energy", "method": {"name": "r²SCAN+rVV10", "program": "dft", "known_error": "On molecular and organic crystals with hydrogen in our tests, none with a Hubbard U, it put 14 formation energies 0.1 eV per atom below their measured enthalpies, and made volumes 5% too small, on average. Its competing phases and elements may have used any of our builds. Put on one zero, their energies agreed within 0.13 meV per atom in nine of ten, but about one magnetic run in fifty ended in another state."}, "notes": ["The hull is built from a list of measured and predicted phases of these elements, in the same method. Most of those were relaxed by a learned potential and then loosely by DFT, which in a few left the potential's cell as it was.", "The formation energy leaves out zero-point energy, which matters with so much hydrogen, and in our tests those of compounds rich in N–H bonds lay 0.06 to 0.19 eV per atom below their measured enthalpies.", "The cohesive energy is relative to free atoms, and not to free molecules.", "An organic compound can lie far above the hull and still keep, since its bonds change only over high barriers.", "The groups are judged by their atoms' distances, and leave out bonds to metals.", "A label such as C1 counts that element's sites, in the structure's order.", "The formation energy is relative to graphite, H₂ molecules, O₂ molecules and N₂ molecules.", "Our list of phases has no other structure of this formula, so none was compared.", "In a crystal of molecules, the gap in r²SCAN+rVV10 was typically 35 to 45% narrower than by G₀W₀ in our tests."], "structure": {"cell": {"a": 8.204, "b": 9.12, "c": 10.296, "alpha": 68.02, "beta": 91.91, "gamma": 63.16}, "sites": [["C", "2i", 0.0154, 0.2437, 0.4004], ["C", "2i", 0.0137, 0.49, 0.2569], ["C", "2i", 0.0271, 0.3185, 0.8023], ["C", "2i", 0.1162, 0.3576, 0.2108], ["C", "2i", 0.1882, 0.0444, 0.2827], ["C", "2i", 0.2895, 0.6889, 0.8638], ["C", "2i", 0.3478, 0.9119, 0.128], ["C", "2i", 0.3812, 0.5297, 0.8451], ["C", "2i", 0.388, 0.8306, 0.677], ["C", "2i", 0.4059, 0.3414, 0.4503], ["C", "2i", 0.4807, 0.6703, 0.6604], ["H", "2i", 0.0099, 0.8516, 0.5148], ["H", "2i", 0.1754, 0.0847, 0.7759], ["H", "2i", 0.2003, 0.2666, 0.6643], ["H", "2i", 0.2139, 0.6938, 0.9483], ["H", "2i", 0.2231, 0.527, 0.5135], ["H", "2i", 0.239, 0.8791, 0.1101], ["H", "2i", 0.3203, 0.6114, 0.3735], ["H", "2i", 0.3767, 0.4084, 0.9133], ["H", "2i", 0.3937, 0.9516, 0.6089], ["H", "2i", 0.392, 0.9564, 0.0292], ["H", "2i", 0.4668, 0.7929, 0.2145], ["O", "2i", 0.0449, 0.7384, 0.1019], ["O", "2i", 0.1774, 0.9108, 0.3553], ["O", "2i", 0.4, 0.206, 0.5352], ["N", "2i", 0.0458, 0.5848, 0.6268], ["N", "2i", 0.1139, 0.2019, 0.304], ["N", "2i", 0.1452, 0.2164, 0.7447], ["N", "2i", 0.2071, 0.3553, 0.1037], ["N", "2i", 0.2707, 0.0625, 0.1683], ["N", "2i", 0.283, 0.2122, 0.0836], ["N", "2i", 0.2924, 0.8395, 0.7791], ["N", "2i", 0.3124, 0.5058, 0.4473], ["N", "2i", 0.4766, 0.5203, 0.7441]], "relaxed_in": "r²SCAN+rVV10", "before_relaxation": {"source": "a measured one from the Crystallography Open Database", "space_group": "P-1", "cell": {"a": 8.557, "b": 9.254, "c": 10.392, "alpha": 68.4, "beta": 89.95, "gamma": 63.13}, "sites": [["C", "2i", 0.0107, 0.2467, 0.3953], ["C", "2i", 0.0141, 0.4844, 0.2547], ["C", "2i", 0.025, 0.3279, 0.8039], ["C", "2i", 0.1152, 0.3534, 0.2102], ["C", "2i", 0.1885, 0.0439, 0.2833], ["C", "2i", 0.287, 0.7042, 0.8585], ["C", "2i", 0.3583, 0.9065, 0.1339], ["C", "2i", 0.3761, 0.5467, 0.8436], ["C", "2i", 0.3944, 0.8314, 0.6772], ["C", "2i", 0.4022, 0.3428, 0.446], ["C", "2i", 0.4834, 0.6745, 0.6633], ["H", "2i", 0.0126, 0.8313, 0.5315], ["H", "2i", 0.158, 0.121, 0.77], ["H", "2i", 0.178, 0.276, 0.674], ["H", "2i", 0.2197, 0.7092, 0.9286], ["H", "2i", 0.243, 0.514, 0.509], ["H", "2i", 0.269, 0.8804, 0.1094], ["H", "2i", 0.335, 0.595, 0.379], ["H", "2i", 0.3664, 0.4492, 0.9037], ["H", "2i", 0.4032, 0.9292, 0.6164], ["H", "2i", 0.4134, 0.9349, 0.0547], ["H", "2i", 0.4474, 0.8048, 0.2126], ["O", "2i", 0.0412, 0.7281, 0.0987], ["O", "2i", 0.1793, 0.9139, 0.3574], ["O", "2i", 0.3905, 0.2148, 0.5272], ["N", "2i", 0.0486, 0.5858, 0.6305], ["N", "2i", 0.1108, 0.2022, 0.301], ["N", "2i", 0.135, 0.2292, 0.7431], ["N", "2i", 0.2089, 0.3491, 0.1032], ["N", "2i", 0.2748, 0.0582, 0.1723], ["N", "2i", 0.2865, 0.2061, 0.0856], ["N", "2i", 0.294, 0.8492, 0.7763], ["N", "2i", 0.3145, 0.5032, 0.4438], ["N", "2i", 0.4759, 0.5287, 0.7462]]}}, "values": {"formation_energy_eV_per_atom": -0.164, "energy_above_hull_meV_per_atom": 229, "cohesive_energy_eV_per_atom": 4.94, "band_gap_eV": 2.53, "gap_is_direct": false, "least_direct_gap_eV": 2.55, "density_g_per_cm3": 1.7, "volume_Å3_per_atom": 9.09, "magnetic_order": "none", "covalent_groups_of_non_metals_per_formula_unit": {"C6H6N6O2": 1, "C5H5N3O": 1}, "dimensions_of_bonding": 0, "is_polar": false, "nearest_neighbours_Å": {"H–N": 1.01, "C–H": 1.08, "C–O": 1.21, "N–N": 1.27, "C–N": 1.32}, "neighbours": {"C1": "1 H at 1.08 Å and 2 N at 1.32 and 1.36 Å (N–C–N 110°)", "C2 and C11": "1 N at 1.33 to 1.37 Å and 2 C at 1.39 to 1.50 Å", "C3 and C10": "1 O at 1.23 to 1.24 Å, 1 N at 1.33 to 1.34 Å and 1 C at 1.48 to 1.50 Å", "C4": "2 N at 1.35 and 1.39 Å and 1 C at 1.39 Å", "C5": "1 O at 1.21 Å and 2 N at 1.37 and 1.39 Å", "C6, C8 and C9": "1 H at 1.08 to 1.09 Å, 1 N at 1.33 to 1.34 Å and 1 C at 1.39 Å (N–C–C 121 to 122°)", "C7": "3 H at 1.09 Å and 1 N at 1.46 Å", "H1, H4, H6, H8, H9, H10 and H11": "1 C at 1.08 to 1.09 Å", "H2 and H5": "1 N at 1.02 Å, facing 1 N at 1.91 to 1.98 Å (N–H···N 157 to 176°)", "H3": "1 N at 1.01 Å, facing 1 O at 2.15 Å (N–H···O 147°)", "H7": "1 N at 1.01 Å, facing 1 O at 2.36 Å (N–H···O 126°)", "O1, O2 and O3": "1 C at 1.21 to 1.24 Å", "N1, N7 and N9": "2 C at 1.32 to 1.37 Å (108 to 117° apart)", "N2": "3 C (1 at 1.36 and 2 at 1.39 Å)", "N3 and N8": "2 H at 1.01 to 1.02 Å (117 to 120° apart) and 1 C at 1.33 to 1.34 Å", "N4": "1 N at 1.27 Å and 1 C at 1.35 Å (N–N–C 119°)", "N5": "1 N at 1.37 Å and 2 C at 1.37 and 1.46 Å", "N6": "2 N at 1.27 and 1.37 Å (120° apart)"}, "lowest_mixture_of_other_formulas": [{"formula": "NH4CH2O2N", "space_group": "Ibam", "share_of_atoms": 0.485, "formation_energy_eV_per_atom": -0.731, "structure_is_from": "the Materials Project"}, {"formula": "C", "share_of_atoms": 0.25}, {"formula": "C3H6N6", "space_group": "P2_1/c", "share_of_atoms": 0.147, "formation_energy_eV_per_atom": -0.23}, {"formula": "N2", "space_group": "P4_2/mnm", "share_of_atoms": 0.118, "formation_energy_eV_per_atom": -0.047, "structure_is_from": "the Materials Project"}], "energy_above_that_mixture_meV_per_atom": 229}, "measured": ["Measured at 298 K: a = 8.557 Å, b = 9.254 Å, c = 10.392 Å, α = 68.40°, β = 89.95° and γ = 63.13° (Sanphui et al., Crystal Growth & Design, 2013; COD 4507756). The relaxed volume is 7.6% smaller. In the measured cell, the relaxed fractional coordinates put every atom but H within 0.14 Å of its measured place, and every H within 0.32 Å. A measured place of H is often rough, above all where it was found with X-rays, which hardly see H and put it too near the atom that it is bonded to."], "notes_on_the_results": {"notes": ["DFT reaches this structure both by itself and after a learned potential has taken the relaxation's first steps. No distortion of lower symmetry was looked for, except any that an order of spins or orbitals brings, so the crystal may be unstable against one.", "Its volume ends 8% smaller than in the measured structure from which it began. The calculation leaves out thermal and zero-point expansion.", "The strongest bonds, judged by their lengths, form separate C₆H₆O₂N₆ and C₅H₅ON₃ groups, and the shortest contact between those is H–N at 1.91 Å. Between atoms other than H it is N–N at 2.93 Å.", "No moments survive from a start with parallel spins.", "The band gap is indirect, from the zone-boundary point k = (0.5, 0, 0) to Γ. The least direct gap lies at the zone-boundary point k = (0.5, 0, 0). Here k is in the reciprocal axes of the conventional cell."]}, "run_times": {"relaxation_and_ground_state": ["The learned potential PET-MAD, first guess at the structure, which DFT may not use (68 atoms): 60 s on 4 vCPUs (AMD EPYC).", "r²SCAN+rVV10 single point, 2 runs (68 atoms, 18 k-points, spin-polarised): 26 to 28 s each on 16 vCPUs (Intel Xeon).", "r²SCAN+rVV10 relaxation, 5 runs (68 atoms): from 24 s (3×3×3 k-mesh, 2 steps) to 51 s (18 k-points, 14 steps) on 16 vCPUs (Intel Xeon), summing to 2.9 min.", "r²SCAN+rVV10 single point with band energies, 3 runs (68 atoms, 3×3×3 k-mesh): from 19 s (bands at 15 k-points) to 41 s (bands at 97 k-points) on 16 vCPUs (Intel Xeon), summing to 87 s.", "Together these used 88 vCPU-minutes."]}}